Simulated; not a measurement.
{"formula": "Tb3CuSiSe7", "space_group": "P6_3", "property": "point defect", "of": {"defect": "Se vacancy", "site": ["Se", "6c", 0.1017, 0.5794, 0.7425]}, "method": {"name": "r²SCAN supercell at one k-point, searched from several starting structures in PBEsol, corrected for its size, and set against HSE06's band edges", "program": "VASP 6.6.1, with our DFT code for the band edges and the permittivity, and pydefect 0.10.1 for the correction", "known_error": "Seven anion vacancies' levels were 0.6 eV from measured ones on average; formation energies were 0.5 eV off for Schottky and Frenkel pairs, nearly all in halides, and a like calculation of neutral oxygen vacancies was 0.8 eV off."}, "notes": ["Aligned by the mean electrostatic potential, HSE06's valence-band top lies 0.39 eV below r²SCAN's, and its conduction-band bottom 0.12 eV above r²SCAN's, whose gap is 1.84 eV with the supercell's settings. The 4f electrons of Tb are held in the core, so any band edge, level or trapping that they would bring is left out. Unless it is said below, a deep level stays put while those edges move, so its depth changes by that edge's shift.", "Only the nearest neighbours are listed, so longer bonds may be left out.", "The remaining notes are on the crystal's structure and ground state.", "Tb is calculated as trivalent, with its 4f electrons held in the core, so their moment and levels are left out. Its PAW file is pslibrary's, regenerated with an added f projector that was set by agreement with VASP.", "r²SCAN puts Cu's and Ag's filled d levels too high, so such a compound's gap is typically 0.6 to 1.1 eV too narrow, and can close."], "caution": "Some of these results are doubtful; see the notes after them.", "structure": {"cell": {"a": 10.329, "c": 6.017}, "sites": [["Tb", "6c", 0.1328, 0.3562, 0], ["Cu", "2a", 0, 0, 0.452], ["Si", "2b", "1/3", "2/3", 0.5903], ["Se", "2b", "1/3", "2/3", 0.2162], ["Se", "6c", 0.0985, 0.2595, 0.468], ["Se", "6c", 0.1017, 0.5794, 0.7425]], "relaxed_in": "r²SCAN", "starting_structure": "a calculated one from the Materials Project"}, "values": {"host_band_gap_eV": 2.35, "stable_charges": [2, 0], "further_charges_may_be_stable": true, "transition_levels": [{"charges": "+2/0", "above_valence_band_eV": 0.89, "below_conduction_band_eV": 1.47}], "formation_energy_with_fermi_level_at_valence_band_top_eV": {"+2": -0.06, "+1": 1.08, "0": 1.71}, "formation_energy_with_fermi_level_in_mid_gap_eV": 1.71, "growth_for_these_energies": {"favours_the_defect": "most", "chemical_potentials_from_elements_at_0_K_eV": {"Se": -0.81}, "in_equilibrium_with": ["elemental Si", "solid Cu₄Si from our own calculations", "solid Tb₂Se₃ (structure by analogy)"]}, "opposite_growth": {"chemical_potentials_from_elements_at_0_K_eV": {"Se": -0.03}, "in_equilibrium_with": ["solid Cu₃SiSe₄ from OQMD", "solid SiSe₂ (structure by analogy)", "solid Tb₈Se₁₅ from the Materials Project"], "adds_to_formation_energy_eV": 0.78}, "capture_of_a_carrier": {"charge_before": 2, "captures": "electron", "zero_phonon_line_eV": 1.21, "relaxation_energy_eV": 0.87, "mean_phonon_energy_meV": 6, "huang_rhys_factor": 151.8, "classical_barrier_to_nonradiative_capture_eV": 0.03, "emission_peak_if_radiative_eV": null, "emission_width_at_300_K_eV": null}}, "ground_state": {"method": "r²SCAN", "program": "our DFT code", "energy_above_hull_meV_per_atom": 0, "magnetic_order_without_4f_moments": "none"}, "notes_on_the_results": {"notes": ["Charges from +2 to 0 were calculated, in a supercell of 48 atoms whose images lie 10.3 Å apart. There, at one mean-value k-point, away from Γ, VASP relaxed eight defect structures with PBEsol, and then, with r²SCAN, the best at each charge that the defect held. A relaxation stops, often at its first step in the second functional, once it is predicted to gain under 4 meV more in the first or 8 meV in the second, and that gain is counted. One that runs out of steps may have up to 50 meV left. The size correction (after Kumagai and Oba) uses a static permittivity of 15.8 to 17.4 by axis. Of three sites it is on the one that is lowest at a charge of +2, by 0.69 and 0.71 eV in PBEsol. Its other charges were started only there, and on another site its levels may differ.", "The level (+2/0) takes more than one electron at once (negative U), and there the charge +1 lies 0.26 eV higher.", "At a charge of +2, one Si atom nearby moves 1.2 Å away from the site, and then has 4 Se at 2.23 to 2.41 Å. At a charge of 0, its nearest Si (at first 2.28 Å away) moves about 0.35 Å inwards.", "At a charge of +2 the defect can capture an electron from the conduction-band bottom, which frees 1.21 eV. The atoms then move, by 8.0 amu^½ Å in mass-weighted distance, and give 0.87 eV to phonons, so the emission peaks at 0.34 eV. Of that relaxation, 0.08 eV is the correction for the cell's size, mostly for the ions' polarisation beyond it. The motion and its forces are only those within the cell. By the forces that set off that motion, the phonons' mean energy is 6 meV, and so the Huang–Rhys factor is 152. That makes the band 0.17 eV wide at half its height in the cold, and 0.50 eV at 300 K. The two states' parabolas cross 0.03 eV up, which is the classical barrier to capture without light. Any error in HSE06's gap passes into these energies. This capture is at the level (+2/+1), 1.14 eV above the valence-band top and 1.21 eV below the conduction-band bottom. That isn't among the levels above, since the state at a charge of +1 misses being stable by 0.26 eV where it comes nearest. In that state, with one unpaired electron and 37% of the atoms' spin on one Si, its nearest Si (at first 2.28 Å away) moves by under 0.05 Å on average. Stiff modes rule the phonons' mean energy, so the Huang–Rhys factor is a lower bound. By these energies so much of what the capture frees goes to phonons that it would hardly give light, so its peak and width are only for information. In our tests in GaN, this method's emission peaks were 0.15 to 0.9 eV too low.", "No run was made at a negative charge, since the search stops where PBEsol shows no level of the defect's own for more electrons, so such a state isn't ruled out.", "With the Fermi level less than 0.03 eV above the valence-band top its energy is below zero, so it would form until it had pushed the Fermi level back."]}, "run_times": {"this_property": ["Our DFT code, r²SCAN single point (24 atoms, 36 k-points): 37 s on 4 vCPUs (Intel Xeon).", "Our DFT code, HSE06 single point with band energies (24 atoms, 36 k-points, bands at 2 k-points): 7.5 min on 32 vCPUs (Intel Xeon).", "Our DFT code, r²SCAN single point with band energies (24 atoms, 45 k-points, bands at 4 k-points): 41 s on 4 vCPUs (Intel Xeon).", "Our DFT code, r²SCAN DFPT Γ-point phonons, permittivity and Born charges with their ground state (24 atoms, 45 k-points, 288-point k-mesh for the field's response in a reduced basis): 69 min on 16 vCPUs (AMD EPYC).", "pydefect, finite-size charge corrections, 10 runs: 2 to 4 s each on 4 vCPUs (AMD EPYC), summing to 28 s.", "Its runs, timed or not, include those on the perfect crystal, and any on an element, but not those behind its hull of competing phases."]}}